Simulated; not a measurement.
{"formula": "AgAlGe2O6", "space_group": "C2/c", "property": "point defect", "of": {"defect": "interstitial Ge"}, "method": {"name": "r²SCAN supercell at one k-point, searched from several starting structures in PBEsol, corrected for its size, and set against HSE06's band edges", "program": "VASP 6.6.1, with our DFT code for the band edges and the permittivity, and pydefect 0.10.1 for the correction"}, "notes": ["Charges from +4 to 0 were calculated, in a supercell of 80 atoms whose images lie 10.2 Å apart. There, at one mean-value k-point, away from Γ, VASP relaxed 21 defect structures with PBEsol, and then, with r²SCAN, the best at each charge that the defect held. A relaxation stops, often at its first step in the second functional, once it is predicted to gain under 4 meV more in the first or 8 meV in the second, and that gain is counted. One that runs out of steps may have up to 50 meV left. The size correction (after Kumagai and Oba) uses a static permittivity of 6.1 to 8.9 by axis.", "The remaining notes are on the crystal's structure and ground state.", "r²SCAN puts Cu's and Ag's filled d levels too high, so such a compound's gap is typically 0.8 to 1.5 eV too narrow, and can close."], "caution": "Some of these results are doubtful; see the notes after them.", "structure": {"cell": {"a": 9.997, "b": 10.932, "c": 5.432, "beta": 112.04}, "sites": [["Ag", "4e", 0, 0.0978, 0.25], ["Al", "4e", 0, 0.7855, 0.25], ["Ge", "8f", 0.1907, 0.417, 0.1875], ["O", "8f", 0.0928, 0.2894, 0.045], ["O", "8f", 0.1233, 0.1125, 0.6932], ["O", "8f", 0.1537, 0.4577, 0.4688]], "relaxed_in": "r²SCAN", "starting_structure": "a calculated one from the Alexandria database"}, "values": {"host_band_gap_eV": 3.24, "stable_charges": [2, 1, 0], "further_charges_may_be_stable": true, "transition_levels": [{"charges": "+2/+1", "above_valence_band_eV": 2.01, "below_conduction_band_eV": 1.23}, {"charges": "+1/0", "above_valence_band_eV": 2.57, "below_conduction_band_eV": 0.67}], "formation_energy_with_fermi_level_at_valence_band_top_eV": {"+2": 2.94, "+1": 4.95, "0": 7.53}, "formation_energy_with_fermi_level_in_mid_gap_eV": 6.18, "growth_for_these_energies": {"chemical_potentials_from_elements_at_0_K_eV": {"Ge": -3.82}, "in_equilibrium_with": ["the phases into which the crystal would decompose, in its place", "elemental Ag", "solid GeO₂ from the Materials Project", "solid AgAlO₂ from the Materials Project", "solid Al₂GeO₅ (structure by analogy)"]}, "unpaired_electrons": {"+2": 0, "+1": 1, "0": 2}, "capture_of_a_carrier": {"charge_before": 1, "captures": "hole", "zero_phonon_line_eV": 2.01, "relaxation_energy_eV": 1.19, "mean_phonon_energy_meV": null, "huang_rhys_factor": null, "classical_barrier_to_nonradiative_capture_eV": null, "emission_peak_if_radiative_eV": 0.82, "emission_width_at_300_K_eV": 0.63}}, "ground_state": {"method": "r²SCAN", "program": "our DFT code", "energy_above_hull_meV_per_atom": 75, "magnetic_order": "none"}, "notes_on_the_results": {"notes": ["Aligned by the mean electrostatic potential, HSE06's valence-band top lies 0.90 eV below r²SCAN's, and its conduction-band bottom 0.40 eV above r²SCAN's, whose gap is 1.94 eV with the supercell's settings. Unless it is said below, a deep level stays put while those edges move, so its depth changes by that edge's shift.", "At a charge of +2, it has 3 O at 1.99 to 2.14 Å. At a charge of +1, with one unpaired electron and 49% of the atoms' spin on one Ge, it has 3 O at 2.09 to 2.37 Å, and one O atom has moved 0.7 Å towards it. At a charge of 0, with two unpaired electrons and 47% of the atoms' spin on one Ge, it has 2 O at 2.20 to 2.31 Å and 1 Ag at 2.51 Å.", "By these energies the crystal can't form from O₂ at 1000 K and 1 bar (−1.10 eV for O), so, of the growths that its competing phases allow, the one that needs the least of that gas is taken, whether or not it is the best. These energies put the crystal 75 meV per atom above its competing phases of other formulas, so it is taken as level with them, which narrows the chemical potentials' range or fixes them. From its element at 0 K, whatever else that would form, it costs 3.82 eV less.", "At a charge of +1 the defect can capture a hole from the valence-band top, which frees 2.01 eV. The atoms then rearrange, by 49.2 amu^½ Å in mass-weighted distance, and give 1.19 eV to phonons, so the emission peaks at 0.82 eV. Of that relaxation, 0.32 eV is the correction for the cell's size, mostly for the ions' polarisation beyond it. The motion and its forces are only those within the cell. An atom moves by 1.5 Å or more, so that distance is too long if a like site lies nearer. By the forces that set off that motion, the phonons' mean energy is 36 meV, and so the Huang–Rhys factor is 33. That makes the band 0.49 eV wide at half its height in the cold, and 0.63 eV at 300 K. The two states' parabolas cross 0.14 eV up, which is the classical barrier to capture without light. Any error in HSE06's gap passes into these energies. One pair of parabolas doesn't describe so long a move, so the phonons' energy, the Huang–Rhys factor and the barrier can't be trusted. The hole is taken from its band's edge, though by this method it first traps itself in this crystal, by 0.72 eV, which would lower the zero-phonon line by as much. In our tests in GaN, this method's emission peaks were 0.15 to 0.9 eV too low.", "No run was made at a negative charge, since the search stops where PBEsol shows no level of the defect's own for more electrons, so such a state isn't ruled out.", "With the Fermi level at the valence-band top, the formation energy is 4.92 eV at a charge of +4. By these runs that charge is never stable, and in a larger cell the defect may not keep it.", "No growth is in equilibrium with so unstable a crystal. Its own atoms' chemical potentials are on average 0.07 eV higher than those that are used, and one element's may be many times that, which would shift the formation energies, but not the levels.", "Each charge's spin was chosen at a k-point that splits degenerate levels, and in PBEsol unless another came close there, so a higher one may be the true one. Only its likeliest places were calculated, so a lower one may have been missed. Only the nearest neighbours are listed, so longer bonds may be left out. HSE06 often makes so wide a gap too narrow, by a few tenths of an eV or, in the widest, by over 2 eV, so levels may lie further from one edge or both than is given, and one just inside the true gap may be missed. The edges' error also passes into the formation energies of charged states, and of those with a shallow or localised carrier."], "on_the_method": {"known_error": "This sort of defect wasn't checked systematically, but donors' levels deeper than 0.1 eV were 0.4 eV from measured ones on average, and anion vacancies' 0.6 eV; formation energies were 0.5 eV off for Schottky and Frenkel pairs, nearly all in halides, and a like calculation of neutral oxygen vacancies was 0.8 eV off."}}, "run_times": {"this_property": ["Our DFT code, r²SCAN single point (20 atoms, 36 k-points): 11 s on 4 vCPUs (AMD EPYC).", "Our DFT code, HSE06 single point with band energies (20 atoms, 36 k-points, bands at 1 k-point): 84 s on 16 vCPUs (AMD EPYC).", "Our DFT code, r²SCAN single point with band energies (20 atoms, 75 k-points, bands at 4 k-points): 15 s on 4 vCPUs (AMD EPYC).", "Our DFT code, r²SCAN DFPT Γ-point phonons, permittivity and Born charges with their ground state (20 atoms, 60 k-points, further k-points of its own for the field's response): 91 s on 16 vCPUs (AMD EPYC).", "pydefect, finite-size charge corrections, 19 runs: 2 to 3 s each on 4 vCPUs (AMD EPYC), summing to 48 s.", "Its runs, timed or not, include those on the perfect crystal, and any on an element, but not those behind its hull of competing phases."]}}